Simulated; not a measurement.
{"series": "Responses to fields and strains: AlN with 16 Y on cation sites, in a cell of 48 formula units, as a film", "what_changes": "the strain", "about": "These values are gathered from the members' own records, and the series may have further members that aren't given here. A pair of members is compared in the methods that have both. The methods disagree on it if two put it in opposite orders, each by more than any stated margin, and it's otherwise too close to tell if one is within that margin. Signs are counted likewise. A percentage is null where the mean size is within the margin. Agreement between methods doesn't show that they're right.", "quantities": [{"quantity": "the wurtzite phase's static permittivity along c", "methods_and_checks": ["DFT, for one domain at 0 K, from structures that the learned potential PET-MAD proposed. Each functional has its own relaxations. Against measurements, the static permittivity of stress-free cells in r²SCAN+rVV10 had errors of −35 to +15% (9 values) in AlN and its alloys."], "members": [{"member": "-3%", "r²SCAN+rVV10": 12.21, "r²SCAN": 12.27, "PBEsol": 12.87, "LDA": 12.62}, {"member": "-2%", "r²SCAN+rVV10": 12.6, "r²SCAN": 12.66, "PBEsol": 13.28, "LDA": 13.0}, {"member": "-1%", "r²SCAN+rVV10": 13.17, "r²SCAN": 13.24, "PBEsol": 13.88, "LDA": 13.57}, {"member": "0%", "r²SCAN+rVV10": 13.79, "r²SCAN": 13.89, "PBEsol": 14.58, "LDA": 14.22}, {"member": "1%", "r²SCAN+rVV10": 14.33, "r²SCAN": 14.45, "PBEsol": 15.24, "LDA": 14.83}, {"member": "2%", "r²SCAN+rVV10": 14.72, "r²SCAN": 14.86, "PBEsol": 15.79, "LDA": 15.33}, {"member": "3%", "r²SCAN+rVV10": 15.01, "r²SCAN": 15.14, "PBEsol": 16.25, "LDA": 15.77}], "agreement": {"margin": 0.05, "all methods": {"on_each_member's_sign": {"agree": 7, "disagree": 0}, "on_each_pair's_order": {"agree": 21, "disagree": 0}}, "r²SCAN against r²SCAN+rVV10": {"on_each_member's_sign": {"agree": 7, "disagree": 0}, "on_each_pair's_order": {"agree": 21, "disagree": 0}, "mean_difference": 0.0971, "mean_absolute_difference_as_percent_of_the_mean_size": 0.7, "mean_absolute_difference_in_changes_between_members_as_percent_of_their_mean_size": 3.1}, "PBEsol against r²SCAN+rVV10": {"on_each_member's_sign": {"agree": 7, "disagree": 0}, "on_each_pair's_order": {"agree": 21, "disagree": 0}, "mean_difference": 0.866, "mean_absolute_difference_as_percent_of_the_mean_size": 6.3, "mean_absolute_difference_in_changes_between_members_as_percent_of_their_mean_size": 19.7}, "LDA against r²SCAN+rVV10": {"on_each_member's_sign": {"agree": 7, "disagree": 0}, "on_each_pair's_order": {"agree": 21, "disagree": 0}, "mean_difference": 0.501, "mean_absolute_difference_as_percent_of_the_mean_size": 3.7, "mean_absolute_difference_in_changes_between_members_as_percent_of_their_mean_size": 11.5}}}, {"quantity": "the wurtzite phase's e33, in C/m²", "methods_and_checks": ["DFT, for one domain at 0 K, from structures that the learned potential PET-MAD proposed. Each functional has its own relaxations. Against measurements, the constants e of stress-free cells in r²SCAN+rVV10 had errors of −13 to +24% (14 values) in AlN and its alloys."], "members": [{"member": "-3%", "r²SCAN+rVV10": 1.34, "r²SCAN": 1.28, "PBEsol": 1.41, "LDA": 1.47}, {"member": "-2%", "r²SCAN+rVV10": 1.65, "r²SCAN": 1.58, "PBEsol": 1.72, "LDA": 1.8}, {"member": "-1%", "r²SCAN+rVV10": 1.91, "r²SCAN": 1.84, "PBEsol": 2.0, "LDA": 2.09}, {"member": "0%", "r²SCAN+rVV10": 2.1, "r²SCAN": 2.04, "PBEsol": 2.23, "LDA": 2.31}, {"member": "1%", "r²SCAN+rVV10": 2.25, "r²SCAN": 2.19, "PBEsol": 2.41, "LDA": 2.48}, {"member": "2%", "r²SCAN+rVV10": 2.37, "r²SCAN": 2.32, "PBEsol": 2.57, "LDA": 2.63}, {"member": "3%", "r²SCAN+rVV10": 2.51, "r²SCAN": 2.46, "PBEsol": 2.73, "LDA": 2.79}], "agreement": {"margin": 0.015, "all methods": {"on_each_member's_sign": {"agree": 7, "disagree": 0}, "on_each_pair's_order": {"agree": 21, "disagree": 0}}, "r²SCAN against r²SCAN+rVV10": {"on_each_member's_sign": {"agree": 7, "disagree": 0}, "on_each_pair's_order": {"agree": 21, "disagree": 0}, "mean_difference": -0.06, "mean_absolute_difference_as_percent_of_the_mean_size": 3.0, "mean_absolute_difference_in_changes_between_members_as_percent_of_their_mean_size": 1.9}, "PBEsol against r²SCAN+rVV10": {"on_each_member's_sign": {"agree": 7, "disagree": 0}, "on_each_pair's_order": {"agree": 21, "disagree": 0}, "mean_difference": 0.134, "mean_absolute_difference_as_percent_of_the_mean_size": 6.7, "mean_absolute_difference_in_changes_between_members_as_percent_of_their_mean_size": 14.7}, "LDA against r²SCAN+rVV10": {"on_each_member's_sign": {"agree": 7, "disagree": 0}, "on_each_pair's_order": {"agree": 21, "disagree": 0}, "mean_difference": 0.206, "mean_absolute_difference_as_percent_of_the_mean_size": 10.2, "mean_absolute_difference_in_changes_between_members_as_percent_of_their_mean_size": 13.6}}}, {"quantity": "the wurtzite phase's d33 with its plane clamped, in pm/V", "methods_and_checks": ["DFT, for one domain at 0 K, from structures that the learned potential PET-MAD proposed. Each functional has its own relaxations. Against measurements, the constants d of stress-free cells in r²SCAN+rVV10 had errors of −22 to +28% (9 values) in AlN and its alloys."], "members": [{"member": "-3%", "r²SCAN+rVV10": 4.78, "r²SCAN": 4.59, "PBEsol": 5.36, "LDA": 5.36}, {"member": "-2%", "r²SCAN+rVV10": 6.4, "r²SCAN": 6.15, "PBEsol": 7.2, "LDA": 7.22}, {"member": "-1%", "r²SCAN+rVV10": 7.96, "r²SCAN": 7.69, "PBEsol": 9.08, "LDA": 9.06}, {"member": "0%", "r²SCAN+rVV10": 9.25, "r²SCAN": 9.01, "PBEsol": 10.75, "LDA": 10.62}, {"member": "1%", "r²SCAN+rVV10": 10.32, "r²SCAN": 10.11, "PBEsol": 12.19, "LDA": 11.92}, {"member": "2%", "r²SCAN+rVV10": 11.38, "r²SCAN": 11.19, "PBEsol": 13.61, "LDA": 13.21}, {"member": "3%", "r²SCAN+rVV10": 12.64, "r²SCAN": 12.45, "PBEsol": 15.28, "LDA": 14.75}], "agreement": {"margin": 0.05, "all methods": {"on_each_member's_sign": {"agree": 7, "disagree": 0}, "on_each_pair's_order": {"agree": 21, "disagree": 0}}, "r²SCAN against r²SCAN+rVV10": {"on_each_member's_sign": {"agree": 7, "disagree": 0}, "on_each_pair's_order": {"agree": 21, "disagree": 0}, "mean_difference": -0.22, "mean_absolute_difference_as_percent_of_the_mean_size": 2.5, "mean_absolute_difference_in_changes_between_members_as_percent_of_their_mean_size": 1.1}, "PBEsol against r²SCAN+rVV10": {"on_each_member's_sign": {"agree": 7, "disagree": 0}, "on_each_pair's_order": {"agree": 21, "disagree": 0}, "mean_difference": 1.53, "mean_absolute_difference_as_percent_of_the_mean_size": 17.1, "mean_absolute_difference_in_changes_between_members_as_percent_of_their_mean_size": 27.3}, "LDA against r²SCAN+rVV10": {"on_each_member's_sign": {"agree": 7, "disagree": 0}, "on_each_pair's_order": {"agree": 21, "disagree": 0}, "mean_difference": 1.34, "mean_absolute_difference_as_percent_of_the_mean_size": 15.0, "mean_absolute_difference_in_changes_between_members_as_percent_of_their_mean_size": 19.8}}}, {"quantity": "the wurtzite phase's thickness coupling kt², in %", "methods_and_checks": ["DFT, for one domain at 0 K, from structures that the learned potential PET-MAD proposed. Each functional has its own relaxations. Against measurements, the coupling of stress-free cells in r²SCAN+rVV10 had errors of −4 to +94% (7 values) in AlN and its alloys."], "members": [{"member": "-3%", "r²SCAN+rVV10": 5.6, "r²SCAN": 5.1, "PBEsol": 6.2, "LDA": 6.6}, {"member": "-2%", "r²SCAN+rVV10": 8.6, "r²SCAN": 8.0, "PBEsol": 9.5, "LDA": 10.1}, {"member": "-1%", "r²SCAN+rVV10": 11.5, "r²SCAN": 10.8, "PBEsol": 12.9, "LDA": 13.6}, {"member": "0%", "r²SCAN+rVV10": 13.7, "r²SCAN": 13.0, "PBEsol": 15.7, "LDA": 16.3}, {"member": "1%", "r²SCAN+rVV10": 15.5, "r²SCAN": 14.8, "PBEsol": 17.9, "LDA": 18.4}, {"member": "2%", "r²SCAN+rVV10": 17.2, "r²SCAN": 16.5, "PBEsol": 20.0, "LDA": 20.4}, {"member": "3%", "r²SCAN+rVV10": 19.3, "r²SCAN": 18.6, "PBEsol": 22.5, "LDA": 22.8}], "agreement": {"margin": 0.15, "all methods": {"on_each_member's_sign": {"agree": 7, "disagree": 0}, "on_each_pair's_order": {"agree": 21, "disagree": 0}}, "r²SCAN against r²SCAN+rVV10": {"on_each_member's_sign": {"agree": 7, "disagree": 0}, "on_each_pair's_order": {"agree": 21, "disagree": 0}, "mean_difference": -0.657, "mean_absolute_difference_as_percent_of_the_mean_size": 5.0, "mean_absolute_difference_in_changes_between_members_as_percent_of_their_mean_size": 1.3}, "PBEsol against r²SCAN+rVV10": {"on_each_member's_sign": {"agree": 7, "disagree": 0}, "on_each_pair's_order": {"agree": 21, "disagree": 0}, "mean_difference": 1.9, "mean_absolute_difference_as_percent_of_the_mean_size": 14.6, "mean_absolute_difference_in_changes_between_members_as_percent_of_their_mean_size": 20.2}, "LDA against r²SCAN+rVV10": {"on_each_member's_sign": {"agree": 7, "disagree": 0}, "on_each_pair's_order": {"agree": 21, "disagree": 0}, "mean_difference": 2.4, "mean_absolute_difference_as_percent_of_the_mean_size": 18.4, "mean_absolute_difference_in_changes_between_members_as_percent_of_their_mean_size": 18.8}}}, {"quantity": "the wurtzite phase's C33, in GPa", "methods_and_checks": ["DFT, for one domain at 0 K, from structures that the learned potential PET-MAD proposed. Each functional has its own relaxations. Against measurements, the stiffness of stress-free cells in r²SCAN+rVV10 had errors of −16 to +14% (19 values) in AlN and its alloys."], "members": [{"member": "-3%", "r²SCAN+rVV10": 281.0, "r²SCAN": 279.0, "PBEsol": 262.0, "LDA": 275.0}, {"member": "-2%", "r²SCAN+rVV10": 257.0, "r²SCAN": 257.0, "PBEsol": 239.0, "LDA": 249.0}, {"member": "-1%", "r²SCAN+rVV10": 240.0, "r²SCAN": 240.0, "PBEsol": 221.0, "LDA": 230.0}, {"member": "0%", "r²SCAN+rVV10": 227.0, "r²SCAN": 227.0, "PBEsol": 208.0, "LDA": 218.0}, {"member": "1%", "r²SCAN+rVV10": 218.0, "r²SCAN": 217.0, "PBEsol": 198.0, "LDA": 208.0}, {"member": "2%", "r²SCAN+rVV10": 209.0, "r²SCAN": 208.0, "PBEsol": 189.0, "LDA": 199.0}, {"member": "3%", "r²SCAN+rVV10": 199.0, "r²SCAN": 198.0, "PBEsol": 179.0, "LDA": 189.0}], "agreement": {"margin": 1.5, "all methods": {"on_each_member's_sign": {"agree": 7, "disagree": 0}, "on_each_pair's_order": {"agree": 21, "disagree": 0}}, "r²SCAN against r²SCAN+rVV10": {"on_each_member's_sign": {"agree": 7, "disagree": 0}, "on_each_pair's_order": {"agree": 21, "disagree": 0}, "mean_difference": -0.714, "mean_absolute_difference_as_percent_of_the_mean_size": 0.3, "mean_absolute_difference_in_changes_between_members_as_percent_of_their_mean_size": 2.5}, "PBEsol against r²SCAN+rVV10": {"on_each_member's_sign": {"agree": 7, "disagree": 0}, "on_each_pair's_order": {"agree": 21, "disagree": 0}, "mean_difference": -19.3, "mean_absolute_difference_as_percent_of_the_mean_size": 8.3, "mean_absolute_difference_in_changes_between_members_as_percent_of_their_mean_size": 2.5}, "LDA against r²SCAN+rVV10": {"on_each_member's_sign": {"agree": 7, "disagree": 0}, "on_each_pair's_order": {"agree": 21, "disagree": 0}, "mean_difference": -9.0, "mean_absolute_difference_as_percent_of_the_mean_size": 3.9, "mean_absolute_difference_in_changes_between_members_as_percent_of_their_mean_size": 4.7}}}]}